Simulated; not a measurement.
{"formula": "LiBC2O4F2·2H2O", "space_group": "P2_1/c", "property": "lattice thermal conductivity", "of": {"temperature_K": 600}, "method": {"name": "the phonons' Boltzmann equation with three-phonon, four-phonon and isotope scattering, and wave-like tunnelling between branches, on forces from r²SCAN+rVV10", "program": "The DFT code, phono3py 4.13 and FourPhonon 1.3, with our own scripts for the force constants", "known_error": "In our tests near 300 K, some in PBEsol, crystals that were too anharmonic for this method or had imaginary modes came out at 0.3 to 4 times the measured value."}, "notes": ["The crystal is taken as perfectly ordered, and any mixing of its elements on one kind of site, as in a solid solution, would usually lower the conductivity, and greatly if their masses differ widely.", "An element's sites are numbered in the order in which the structure lists them.", "Wavevectors q are in the reciprocal axes of the conventional cell.", "The remaining notes are on the crystal's structure and ground state.", "The gap in r²SCAN+rVV10 is typically 20 to 30% too narrow, by our tests."], "caution": "Some of these results are doubtful; see the notes after them.", "values": {"conductivity_W_per_m_K": null}, "structure": {"cell": {"a": 9.473, "b": 12.531, "c": 5.291, "beta": 106.06}, "sites": [["Li", "4e", 0.2028, 0.2488, 0.472], ["H", "4e", 0.0993, 0.0932, 0.184], ["H", "4e", 0.2649, 0.0725, 0.2174], ["H", "4e", 0.3396, 0.0951, 0.7714], ["H", "4e", 0.4406, 0.1945, 0.8485], ["B", "4e", 0.3326, 0.6181, 0.9694], ["C", "4e", 0.0904, 0.6576, 0.9351], ["C", "4e", 0.1475, 0.5778, 0.1614], ["O", "4e", 0.0335, 0.1923, 0.6344], ["O", "4e", 0.079, 0.5434, 0.3055], ["O", "4e", 0.1969, 0.679, 0.8303], ["O", "4e", 0.1944, 0.1285, 0.2152], ["O", "4e", 0.2828, 0.5522, 0.1671], ["O", "4e", 0.3392, 0.1719, 0.7933], ["F", "4e", 0.3772, 0.5537, 0.7948], ["F", "4e", 0.4424, 0.686, 0.0995]], "relaxed_in": "r²SCAN+rVV10", "starting_structure": "a calculated one from the Materials Project"}, "ground_state": {"method": "r²SCAN+rVV10", "program": "dft", "energy_above_hull_meV_per_atom": 56, "magnetic_order": "none"}, "notes_on_the_results": {"notes": ["The conductivity isn't settled, since at 600 K the calculated widths of its phonons are on average 61.2% of their frequencies, counting none as over 100%, and we trust this perturbation theory only up to 8%. Without four-phonon scattering, whose calculated rates are unsure once they are so high, the mean width would be 9.4%. The fitted force constants give no imaginary phonon.", "Much of the heat would pass by tunnelling between modes, which this method overestimates in a crystal of weakly bound layers, chains or molecules. The solution itself came to 2.25 W/(m K), as a mean over directions. That and the figures below may be far off, and count as no values. In our tests, crystals that were too anharmonic mostly came out at 0.4 to 0.9 times their measured conductivities, but CuI at 4 times. The force constants were fitted to the forces in 70 randomly displaced supercells, with Born charges found by perturbation theory with r²SCAN.", "By direction, the solution came to 3.21 W/(m K) along a, 2.30 along b and 1.35 along c, and its principal values are 1.23, 2.30 and 3.22. The lowest lies 2° from the normal to a and b. The lowest isn't settled, since much of it is tunnelling between modes, which this method overestimates across weakly bound layers or chains. The middle principal value, 2.30, may be too high, since 98% of it is tunnelling between modes, which this method overestimates across weakly bound chains or molecules.", "The heat capacity is 3.28 MJ/(m³ K). In displacements as large as classical thermal motion's, the cubic forces are 21% of the harmonic ones. The strongest bonds set that figure, which says little of a loosely held atom. Over all the modes, most of which carry little heat, the phonons' widths are on average 61.2% of their frequencies, and would be 9.4% without four-phonon scattering. Four-phonon collisions make 62% of the scattering of those that carry the heat.", "Half of the heat is carried by phonons below 42 cm⁻¹, and nine tenths below 279, in a spectrum that reaches 3784 and whose widest gap runs from 1854 to 3538. Half is carried by free paths of over 0.76 nm, in modes that hold 0.56% of the heat capacity. Half is carried by phonons that are faster than 1.9 km/s, and half by those that live longer than 0.38 ps. These medians follow whichever modes still carry the heat, so more scattering can raise them.", "By frequency, in steps of 200 cm⁻¹ from zero, the shares of the heat are 87, 6, 1, 0, 0 and 3%, with 2% above 1200. By branch, counted from the lowest at each wavevector, the first 6 carry 21, 26, 6, 5, 6 and 1%, and the other 186 together 34%.", "These are the 8 modes with the largest shares of the heat on this mesh of 63 wavevectors, each with its number of equivalent wavevectors, its frequency, speed and lifetime, and their joint share: branch 2 at q = (0, 0, 1/7), ×2, 24 cm⁻¹, 2.7 km/s, 2.3 ps, 9.8%; branch 1 at q = (0, 1/3, 1/7), ×4, 23 cm⁻¹, 2.4 km/s, 0.82 ps, 4.9%; branch 2 at q = (0, 1/3, 1/7), ×4, 29 cm⁻¹, 1.9 km/s, 1.2 ps, 4.6%; branch 1 at q = (0, 0, 1/7), ×2, 18 cm⁻¹, 2.4 km/s, 1.2 ps, 4.0%; branch 1 at q = (1/3, 0, −1/7), ×2, 27 cm⁻¹, 2.5 km/s, 0.80 ps, 3.7%; branch 2 at q = (1/3, 0, 0), ×2, 31 cm⁻¹, 2.8 km/s, 0.52 ps, 3.4%; branch 1 at q = (0, 1/3, 0), ×2, 16 cm⁻¹, 1.7 km/s, 1.6 ps, 2.7%; branch 5 at q = (0, 1/3, 1/7), ×4, 51 cm⁻¹, 2.9 km/s, 0.31 ps, 2.7%. The modes nearest Γ also stand for the longer waves that the mesh misses, so their shares, and those of the lowest frequencies, depend on the mesh. The four-phonon rates are sampled at random, so the lifetime and share of a mode that is scattered mostly that way can be far off.", "It would be 8% higher without four-phonon scattering, the same with one isotope of each element, and the same by relaxation times. Tunnelling between modes gives 97% of it, or 2.2 W/(m K), which is left out of the shares of the heat above. In grains of 100 nm, whose walls scatter every phonon, it is 2.25 W/(m K), or 100% as much. That includes 2.2 W/(m K) of tunnelling, which was calculated again with the walls' scattering added to the modes' widths. Of the heat in those grains, tunnelling aside, half is carried below 42 cm⁻¹ and nine tenths below 282, and the lowest three branches carry 52%. Tunnelling isn't calculated again for the mean values without four-phonon scattering and with one isotope of each element, but is held at 2.2 W/(m K).", "By the fitted force constants, the lowest optical mode at Γ is 30 cm⁻¹, with 41% of its kinetic energy on O, 37% on F (26% on F2 and 11% on F1) and 10% on C; and the lowest mode of the waves that double the cell, at q = (1/2, 0, 0), is 21 cm⁻¹, moving the atoms mostly along c, with 56% of its kinetic energy on O (11% on O1), 18% on F and 14% on C. Under 40 cm⁻¹ the fit can be off by tens of cm⁻¹, and can hide a weak instability. A mode can be low because its atoms are heavy, so these shares needn't show which atom is held most loosely.", "At 600 K its phonons are strongly damped. Heat then also shifts their frequencies, which is left out, and can change the value by a third or more. The widths and the four-phonon share may be too high, and the conductivity too low, since the crystal has stiff bonds, with phonons up to 3784 cm⁻¹, and where such bonds swing, as in a molecular ion, this method can overstate four-phonon scattering. Hydrogen's zero-point motion is large, and its effect on the force constants is left out. In our test, r²SCAN gave LiH 1.5 times its measured conductivity, and NaH 3 times a pressed pellet's.", "In its harmonic spectrum, by frozen waves, a mode at Γ or on the zone's boundary is too soft, beside the calculation's noise, to be sure of its frequency or that it's real."]}, "run_times": {"this_property": ["Drawing of randomly displaced supercells: 15 s on 4 vCPUs (AMD EPYC).", "r²SCAN+rVV10 single point, 74 runs: from 5 s (192 atoms, 1 k-point) to 2.4 min (320 atoms, 4 k-points) on 16 vCPUs, summing to 38 min.", "r²SCAN DFPT permittivity and Born charges with their ground state (64 atoms, 16 k-points, further k-points of its own for the field's response): 1.7 min on 16 vCPUs (Intel Xeon).", "phono3py and FourPhonon, phonon Boltzmann transport with three-phonon scattering and randomly sampled four-phonon processes, after a fit of force constants to given forces (64 atoms, 63 three-phonon q-points): 31 min on 32 vCPUs (Intel Xeon).", "Together these used 27 vCPU-hours."]}}